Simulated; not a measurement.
{"formula": "Zn2SnSe4", "space_group": "I-4", "property": "phonon spectrum", "method": {"name": "harmonic phonons by finite displacements in r²SCAN+rVV10", "program": "The DFT code for the forces and phonopy 4.13 for the interpolation, with our own scripts for the force constants and sums", "known_error": "In our tests of r²SCAN on insulators without moments, the highest optical frequency at Γ, without any longitudinal shift, was typically 1.3% from the measured one (91 crystals) and the entropy at 298 K 1.2% (62), with nine in ten within about 6 and 4%, but one soft polar mode was 30% too low."}, "notes": ["The force constants are from frozen waves at 4 distinct wavevectors, on a superlattice that is at least 11 Å across.", "The LO–TO splitting is from Born charges and ε∞ found by perturbation theory with r²SCAN.", "The optical frequencies at Γ are without the shift of the longitudinal modes.", "The sums over the modes are given whether or not the crystal survives to each temperature, and leave out anharmonicity and thermal expansion.", "An instability between the calculated wavevectors could be missed, as could a weak one to a uniform strain.", "The Debye temperature is that of a Debye spectrum with the same mean frequency, and can lie far from the usual one, which rests on the sound waves.", "The dispersion's lines are in the reciprocal axes of the conventional cell, and run from Γ up to the wave that doubles the primitive cell. A point with * is interpolated, which is least sure for the lowest branches, and can make a real mode imaginary. At ζ = 0 the longitudinal modes have their shift for that direction.", "Wavevectors q are in the reciprocal axes of the conventional cell.", "The values leave out spin–orbit coupling.", "The remaining notes are on the crystal's structure and ground state.", "The gap in r²SCAN+rVV10 is typically 20 to 30% too narrow, by our tests.", "With spin–orbit coupling a gap in r²SCAN+rVV10 is usually too narrow, so it needn't be nearer the real one than the gap without."], "values": {"has_imaginary_modes": false, "highest_frequency_cm-1": 262, "optical_frequencies_at_gamma_cm-1": [71, 71, 81, 96, 96, 106, 136, 182, 185, 185, 191, 200, 209, 209, 220, 227, 227, 246], "highest_longitudinal_frequency_at_gamma_cm-1": 260, "frequencies_at_zone_boundary_cm-1": {"q = (1/2, 1/2, 0)": [42, 46, 53, 54, 67, 67, 80, 99, 114, 163, 169, 184, 191, 191, 197, 211, 213, 222, 227, 234, 249], "q = (1/2, 0, 1/2)": [46, 61, 65, 74, 79, 82, 88, 95, 103, 140, 157, 181, 186, 199, 203, 205, 217, 220, 234, 240, 246], "q = (0, 0, 1)": [53, 53, 60, 60, 67, 77, 88, 88, 90, 146, 166, 186, 186, 201, 207, 212, 212, 216, 232, 232, 262]}, "dispersion_cm-1": {"(ζ, 0, 0)": {"ζ = 0": [0, 0, 0, 71, 72, 81, 96, 96, 106, 136, 182, 185, 191, 193, 200, 209, 216, 220, 227, 246, 247], "ζ = 1/4*": [32, 39, 47, 71, 77, 81, 88, 93, 108, 136, 171, 186, 187, 196, 201, 211, 214, 218, 231, 242, 247], "ζ = 1/2*": [52, 57, 60, 71, 82, 87, 88, 92, 103, 140, 158, 179, 187, 199, 203, 205, 217, 219, 235, 239, 246], "ζ = 3/4*": [55, 61, 62, 67, 70, 81, 90, 92, 94, 147, 159, 181, 189, 196, 205, 212, 216, 216, 232, 239, 252], "ζ = 1": [53, 53, 60, 60, 67, 77, 88, 88, 90, 146, 166, 186, 186, 201, 207, 212, 212, 216, 232, 232, 262]}, "(ζ, ζ, 0)": {"ζ = 0": [0, 0, 0, 71, 72, 81, 96, 96, 106, 136, 182, 185, 191, 193, 200, 209, 216, 220, 227, 246, 247], "ζ = 1/8*": [19, 26, 39, 71, 77, 79, 91, 94, 108, 136, 176, 185, 190, 196, 200, 211, 215, 220, 228, 243, 248], "ζ = 1/4*": [33, 50, 62, 65, 72, 80, 82, 90, 109, 141, 171, 184, 189, 195, 202, 210, 214, 220, 229, 240, 247], "ζ = 3/8*": [42, 53, 60, 60, 67, 70, 76, 97, 112, 152, 172, 186, 187, 194, 198, 211, 215, 218, 229, 236, 248], "ζ = 1/2": [42, 46, 53, 54, 67, 67, 80, 99, 114, 163, 169, 184, 191, 191, 197, 211, 213, 222, 227, 234, 249]}, "(0, 0, ζ)": {"ζ = 0": [0, 0, 0, 71, 71, 82, 96, 96, 111, 136, 182, 185, 185, 198, 200, 209, 209, 227, 227, 227, 260], "ζ = 1/4*": [17, 17, 26, 70, 70, 80, 95, 95, 108, 138, 181, 185, 185, 194, 203, 210, 210, 226, 228, 228, 260], "ζ = 1/2*": [32, 32, 49, 68, 68, 75, 92, 92, 101, 142, 175, 185, 185, 195, 206, 211, 211, 223, 229, 229, 261], "ζ = 3/4*": [46, 46, 65, 65, 68, 69, 89, 89, 94, 145, 169, 186, 186, 199, 207, 211, 211, 219, 231, 231, 262], "ζ = 1": [53, 53, 60, 60, 67, 77, 88, 88, 90, 146, 166, 186, 186, 201, 207, 212, 212, 216, 232, 232, 262]}}, "density_of_states": {"bin_width_cm-1": 20, "percent_of_modes": [0, 2, 10, 17, 11, 4, 1, 4, 5, 14, 17, 9, 6, 0]}, "mean_frequency_cm-1": 147, "mean_frequency_by_element_cm-1": {"Zn": 144, "Sn": 146, "Se": 150}, "debye_temperature_of_the_mean_frequency_K": 283, "widest_gap_cm-1": 13, "branch_groups": [{"branches": 9, "range_cm-1": [0, 123], "kinetic_energy_percent": {"Se": 52, "Zn": 30, "Sn": 18}}, {"branches": 12, "range_cm-1": [136, 262], "kinetic_energy_percent": {"Se": 61, "Zn": 28, "Sn": 12}}], "zero_point_energy_meV_per_atom": 27.4, "vibrational_free_energy_meV_per_atom": {"50 K": 26, "100 K": 21, "200 K": -1, "298 K": -35, "600 K": -183, "1000 K": -437}, "vibrational_entropy_J_per_K_mol_atoms": {"50 K": 5.4, "100 K": 14.5, "200 K": 28.4, "298 K": 37.6, "600 K": 54.6, "1000 K": 67.3}, "isochoric_heat_capacity_J_per_K_mol_atoms": {"50 K": 9.1, "100 K": 17.1, "200 K": 22.4, "298 K": 23.7, "600 K": 24.6, "1000 K": 24.8}, "isochoric_specific_heat_at_298_K_J_per_g_K": 0.294, "mean_on_site_force_constant_N_per_m": {"Zn": 97, "Sn": 197, "Se": 125}, "rms_displacement_along_one_axis_at_298_K_Å": {"Zn": 0.118, "Sn": 0.099, "Se": 0.106}, "rms_displacement_along_one_axis_at_0_K_Å": {"Zn": 0.049, "Sn": 0.038, "Se": 0.044}, "rms_displacement_by_axis_at_298_K_Å": {"Zn": {"c": 0.117, "perpendicular to c": 0.119}, "Sn": {"c": 0.102, "perpendicular to c": 0.098}, "Se": {"c": 0.103, "perpendicular to c": 0.107}}}, "structure": {"cell": {"a": 5.586, "c": 11.244}, "sites": [["Zn", "2a", 0, 0, 0], ["Zn", "2c", 0, 0.5, 0.25], ["Sn", "2b", 0, 0, 0.5], ["Se", "8g", 0.2277, 0.2586, 0.8634]], "relaxed_in": "r²SCAN+rVV10", "starting_structure": "a calculated one from the Alexandria database"}, "ground_state": {"method": "r²SCAN+rVV10", "program": "dft", "energy_above_hull_meV_per_atom": 27, "magnetic_order": "none"}, "notes_on_the_results": {"notes": ["The zone's boundary is listed only where a wave doubles the cell. The softest mode there has 51% of its kinetic energy on Se, 32% on Zn and 17% on Sn. Zn moves furthest."]}, "run_times": {"this_property": ["r²SCAN+rVV10 single point, 13 runs (7 atoms, 128 k-points): 9 to 15 s each on 4 vCPUs (AMD EPYC), summing to 3.0 min.", "r²SCAN+rVV10 single point, 38 runs (14 atoms, 64 k-points): 10 to 31 s each on 16 vCPUs, summing to 11 min.", "r²SCAN DFPT permittivity and Born charges with their ground state (7 atoms, 128 k-points, further k-points of its own for the field's response): 29 s on 16 vCPUs (AMD EPYC).", "phonopy, phonon spectrum and thermal properties from given force constants (7 atoms): 3 s on 4 vCPUs (AMD EPYC).", "phonopy, phonon density of states from given force constants (7 atoms): 3 s on 4 vCPUs (AMD EPYC).", "phonopy, phonon dispersion from given force constants (7 atoms): 2 s on 4 vCPUs (AMD EPYC).", "Together these used 3.2 vCPU-hours."]}}